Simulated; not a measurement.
{"formula": "Rb2ReOCl5", "space_group": "I4mm", "property": "refractive index and optical absorption", "method": {"name": "r²SCAN+rVV10 by independent particles, moved to HSE06's gap, without excitons, local fields, phonons or spin–orbit coupling", "program": "dft", "known_error": "In our tests on 54 crystals with direct gaps over 1.2 eV, it missed the refractive index measured below the gap by 3% on average, while Abbe numbers were about a quarter too high, and absorption near the edge was often only half the measured."}, "notes": ["The onsets share the error of HSE06's gap. In our tests on 25 oxides of early transition metals to which it gave 2 to 4 eV, HSE06 missed the measured gap, mostly an edge of absorption, by 0.4 eV on average, and was usually too wide.", "Coordinates of k are in the reciprocal axes of the conventional cell."], "caution": "Some of these results are doubtful; see the notes after them.", "values": {"refractive_index_at_long_wavelengths": 1.82, "electronic_permittivity": 3.32, "refractive_index_at_589_nm": 1.87, "refractive_index_at_589_nm_by_polarisation": {"across c": 1.85, "along c": 1.92}, "birefringence_at_long_wavelengths": 0.057, "birefringence_at_589_nm": 0.071, "abbe_number": null, "onset_of_direct_absorption_at_1_per_μm_eV": 3.96, "onset_above_band_gap_eV": 1.81, "onset_of_direct_absorption_at_10_per_μm_eV": 4.24, "direct_absorption_at_589_nm_per_μm": 0, "efficiency_of_an_ideal_solar_cell_0.5_μm_thick_by_direct_absorption_percent": 4.1}, "structure": {"cell": {"a": 7.092, "c": 9.222}, "sites": [["Rb", "4b", 0, 0.5, 0], ["Re", "2a", 0, 0, 0.2268], ["O", "2a", 0, 0, 0.0449], ["Cl", "2a", 0, 0, 0.4929], ["Cl", "8c", 0.2371, 0.2371, 0.25]], "relaxed_in": "r²SCAN+rVV10", "starting_structure": "a calculated one from the Alexandria database"}, "ground_state": {"method": "r²SCAN+rVV10", "program": "dft", "energy_above_hull_meV_per_atom": 49, "magnetic_order": "none"}, "notes_on_the_results": {"notes": ["Every transition is moved up by 1.25 eV, which makes the least direct gap 2.15 eV, as in HSE06. That is also its band gap.", "The transition across r²SCAN+rVV10's least direct gap, at the zone-boundary point k = (0.5, 0.5, 0), is forbidden or nearly so: its Kane energy 2|p|²/m is under 0.01 eV. No transition at that point up to 3.0 eV higher has a mean Kane energy of 1 eV.", "Direct absorption that is under 1 per μm, but can still matter in a thick piece, begins at the least direct gap of 2.15 eV.", "Some polarisation reaches 1 per μm at 2.48 eV, but from 2.55 to 3.94 eV none does, and only at 4.09 eV do they all. By axis, it is first reached at 4.09 eV across c and 2.48 eV along c. In between, the strongest absorption falls back to 0.00 per μm, at 3.16 eV.", "Up to 9 eV, the mean ε₂, smoothed by 0.1 eV, has peaks of 1.6 at 4.4 eV, 2.8 at 5.6 eV, 2.3 at 7.2 eV and 5.2 at 8.5 eV.", "The mean index rises by 0.0265 from 656 to 486 nm, for an Abbe number of 32.9, which doesn't count, since the crystal absorbs at or near those wavelengths.", "Sunlight (AM1.5G) offers 11.5 mA/cm² above the band gap of 2.15 eV, of which a film 500 nm thick on a mirror, with no reflection at its front, absorbs 2.5. With only the radiative loss of a perfect absorber with that gap, a film's efficiency would be 4.1%. That is as uncertain as the absorption near the edge.", "The shift exceeds the gap that it corrects, so the strength of the absorption near the edge is uncertain. If p, d or f levels of Re form a band edge, spin–orbit coupling mixes them, which can brighten a weak or forbidden transition, though not one that parity forbids, and can shrink the spread between polarisations.", "Spin–orbit coupling, which is left out, widens the least direct gap by 0.06 eV, and may move the onsets by as much.", "A weaker band lies below the main absorption, and the onset at 1 per μm may be either's.", "The remaining notes are on the crystal's structure and ground state.", "At its size, the gap in r²SCAN+rVV10 is typically 20 to 40% too narrow, by our tests, and can be under half the real one."]}, "run_times": {"this_property": ["HSE06 single point with band energies (9 atoms, 75 k-points, bands at 4 k-points): 24 s on 16 vCPUs (Intel Xeon).", "r²SCAN+rVV10 single point with independent-particle optics (9 atoms, 5×5×5 k-mesh, 85 bands, k·p interpolation between the k-points): 51 s on 4 vCPUs (Intel Xeon).", "r²SCAN+rVV10 single point with independent-particle optics (9 atoms, 5×5×5 k-mesh, 1 k-point for the optics, 20 empty bands): 39 s on 4 vCPUs (Intel Xeon).", "Together these used 12 vCPU-minutes."]}}